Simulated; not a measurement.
{"formula": "(NH4)3Ga2(PO4)3", "space_group": "C2/c", "property": "orbital make-up of the electronic states", "method": {"name": "r²SCAN, with Löwdin's projections of the states", "program": "our DFT code", "known_error": "In our tests on 61 crystals, our DFT code and VASP agreed within 0.05 eV on a centre and 1 point on a share nine times in ten, but another choice of orbitals often changes a share by 10 to 60% of itself, and typically moves a centre by 0.1 eV, or by 0.3 for an early metal's d and 0.7 for a metal's p."}, "notes": ["Our DFT code projects the states on free atoms' orbitals, made orthogonal by Löwdin's method, and our own script averages over energy, so counts and shares are approximate.", "A shell's centre is the mean energy of the middle 80% of its filled states, over all its element's atoms, and its marks are the means around their 10% and 90% points. Its count includes its share of the bonds, so a formally empty shell has one too.", "What a shell has below the lowest energy that is counted, as in the 2s bands of N, O and F, is left out, so its count can be short.", "Energies are from the valence-band top, and states are counted down to −12 eV, or −17 for Ga 4s. A shell may have gaps between its marks, so its centre is a mean and needn't be a level. Weight in a distant band can pull a mark far out, and the centre too.", "The shares of the highest filled and the lowest empty state are means over any states that are degenerate with them. Those within 0.3 eV can differ, since a flatter band nearby can outweigh that state.", "The remaining notes are on the crystal's structure and ground state.", "The gap in r²SCAN is typically 20 to 30% too narrow, by our tests."], "caution": "Some of these results are doubtful; see the notes after them.", "structure": {"cell": {"a": 13.373, "b": 10.222, "c": 9.063, "beta": 110.59}, "sites": [["N", "4e", 0, 0.0975, 0.25], ["N", "8f", 0.1112, 0.2047, 0.9605], ["H", "8f", 0.0415, 0.0347, 0.1998], ["H", "8f", 0.0322, 0.1758, 0.9351], ["H", "8f", 0.0527, 0.1548, 0.3335], ["H", "8f", 0.1125, 0.2568, 0.864], ["H", "8f", 0.1379, 0.2655, 0.0569], ["H", "8f", 0.1592, 0.1228, 0.978], ["Ga", "8f", 0.1669, 0.4249, 0.5781], ["P", "4e", 0, 0.505, 0.25], ["P", "8f", 0.2083, 0.1246, 0.6613], ["O", "8f", 0.0508, 0.4121, 0.3913], ["O", "8f", 0.0805, 0.404, 0.715], ["O", "8f", 0.0925, 0.1023, 0.6443], ["O", "8f", 0.2147, 0.4139, 0.1713], ["O", "8f", 0.2315, 0.0444, 0.5336], ["O", "8f", 0.2369, 0.2702, 0.6548]], "relaxed_in": "r²SCAN", "starting_structure": "a calculated one from the Materials Project"}, "values": {"filled_shells": {"N 2p": {"electrons_per_atom": 4.2, "centre_eV": -7.12, "lower_mark_eV": -7.7, "upper_mark_eV": -4.9}, "H 1s": {"electrons_per_atom": 0.5, "centre_eV": -7.23, "lower_mark_eV": -7.8, "upper_mark_eV": -6.5}, "Ga 4s": {"electrons_per_atom": 0.5, "centre_eV": -7.39, "lower_mark_eV": -9.1, "upper_mark_eV": -3.6}, "Ga 4p": {"electrons_per_atom": 0.8, "centre_eV": -4.97, "lower_mark_eV": -7.7, "upper_mark_eV": -2.1}, "P 3p": {"electrons_per_atom": 1.1, "centre_eV": -4.81, "lower_mark_eV": -6.8, "upper_mark_eV": -2.6}, "O 2p": {"electrons_per_atom": 5.0, "centre_eV": -2.57, "lower_mark_eV": -6.5, "upper_mark_eV": -0.4}}, "shares_within_0.3_eV_of_the_valence_band_top_percent": {"O 2p": 98, "the rest": 1}, "shares_within_0.3_eV_of_the_conduction_band_bottom_percent": {"Ga 4s": 28, "H 1s": 23, "O 2p": 5, "Ga 4p": 2, "the rest": 42}, "shares_of_the_highest_filled_state_percent": {"O 2p": 98, "the rest": 1}, "shares_of_the_lowest_empty_state_percent": {"Ga 4s": 28, "H 1s": 24, "O 2p": 3, "the rest": 44}}, "ground_state": {"method": "r²SCAN", "program": "our DFT code", "energy_above_hull_meV_per_atom": 0, "magnetic_order": "none"}, "notes_on_the_results": {"notes": ["The rest of the states lies in shells that aren't named, such as most elements' outer s, or in no orbital, as between the atoms. At the conduction-band bottom it is so large that the named shells are a poor description."]}, "run_times": {"this_property": ["Our DFT code, r²SCAN single point with density of states (64 atoms, 48 k-points, 7×7×7 k-mesh for the density of states): 1.7 min on 16 vCPUs (AMD EPYC)."]}}